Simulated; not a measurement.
{"material": "amorphous Sn₀.₇Al₀.₃O₁.₈₅ on Si", "family": "amorphous insulators on silicon, germanium and other cubic channels", "design": {"channel": "Si", "host": "Sn", "guest": "Al", "share": 0.3, "nitrogen": 0}, "what": "one cell of amorphous Sn₀.₇Al₀.₃O₁.₈₅", "formula": "Al12Sn28O74", "method": "Quenched from the melt with the learned potential PET-MAD, which also gave the vibrations, and relaxed with its cell in r²SCAN (our DFT code). The gap with vibrations is from one snapshot, so its difference from the gap at rest is noisy. A gap is at Γ. It passes over one filled level for every 20 anions, and up to as many empty ones that are spread over fewer than ten atoms. The optical permittivity is from r²SCAN in VASP.", "check_against_measurements": {"summary": "This method failed its check, against internal photoemission from one group on 12 channels and photoemission from seven groups on silicon. Between channels, a change in the insulator's conduction edge over the channel's valence edge was 0.68 eV off (root mean square), where 0.5 was allowed and predicting no change gives 0.70. A change of insulator was 0.69 eV off for electrons, against 0.64, and 0.87 for holes, against 0.92. Without silica, both were about twice as far off as predicting no change. Against internal photoemission, the conduction edges of insulators other than silica lay 0.5 eV too low on silicon, on average, and 0.5 eV too high on germanium. Barriers for holes were 0.7 eV too high on average, and Al₂O₃'s and HfO₂'s on silicon 0.9 to 2.3 eV too high. Nine of the alloy channels weren't compared, SiGe among them. The channel's gap, which the barrier for electrons subtracts, is unchecked, as are the density, the permittivity and the bonds.", "properties": {}}, "caveats": ["By our own rule, a cell is partly crystallised if its cations' strongest Bragg peak is over half a perfect crystal's. Glassy ones have 0.15 to 0.4 of it, and some lie between.", "The hybrid's gaps of these glasses can miss those of real films by about 2 eV either way. Silica's is 9.9 eV against a measured 8.9 (Afanas'ev and Stesmans, 2000)."], "quench_ps": 13.8, "partly_crystallised": false, "density_g_cm3": 5.529, "optical_permittivity_zz": 3.782, "gap_ev": {"r2scan": 1.916, "hse06": 2.972, "dielectric_dependent_pbe0": 3.849, "dielectric_dependent_pbe0_with_vibrations": 3.559}, "cations": {"Al": {"anions_around": 4.917, "median_bond_angstrom": 1.844}, "Sn": {"anions_around": 5.75, "median_bond_angstrom": 2.076}}, "largest_force_left_ev_angstrom": 0.054, "structure_from_learned_potential": {"lattice_angstrom": [[11.354, 0.0, 0.0], [0.0, 11.354, 0.0], [0.0, 0.0, 11.354]], "sites_fractional": [["Sn", 0.6921, 0.2402, 0.062], ["Al", 0.4346, 0.7051, 0.3573], ["Al", 0.2541, 0.164, 0.1386], ["Al", 0.0046, 0.2209, 0.0927], ["Sn", 0.1364, 0.7692, 0.8684], ["O", 0.4532, 0.4498, 0.111], ["O", 0.3422, 0.3047, 0.5025], ["O", 0.0629, 0.7968, 0.5329], ["Sn", 0.7097, 0.5506, 0.9198], ["O", 0.485, 0.6018, 0.2573], ["O", 0.3162, 0.239, 0.0084], ["O", 0.0645, 0.242, 0.4942], ["Sn", 0.7303, 0.7664, 0.1418], ["O", 0.2815, 0.3067, 0.7703], ["O", 0.8683, 0.8754, 0.1723], ["O", 0.5488, 0.1234, 0.9681], ["O", 0.9541, 0.0816, 0.1479], ["O", 0.1214, 0.5072, 0.8204], ["O", 0.1301, 0.1032, 0.0283], ["Al", 0.9493, 0.1267, 0.4772], ["O", 0.6966, 0.4293, 0.057], ["Sn", 0.4303, 0.6698, 0.8983], ["Al", 0.8512, 0.4646, 0.1138], ["Sn", 0.1879, 0.931, 0.5794], ["O", 0.9162, 0.4859, 0.9527], ["O", 0.4203, 0.0448, 0.3983], ["Sn", 0.1612, 0.4177, 0.2478], ["O", 0.8676, 0.299, 0.1105], ["O", 0.1187, 0.1485, 0.7477], ["Al", 0.3192, 0.9633, 0.3214], ["O", 0.3565, 0.87, 0.5882], ["Sn", 0.8291, 0.5956, 0.39], ["Sn", 0.5914, 0.4517, 0.2244], ["O", 0.6902, 0.9635, 0.353], ["O", 0.5329, 0.7295, 0.4756], ["O", 0.3253, 0.6548, 0.4601], ["O", 0.2848, 0.0802, 0.5817], ["Sn", 0.2867, 0.4799, 0.4823], ["O", 0.8899, 0.1198, 0.8275], ["Sn", 0.0912, 0.4859, 0.9904], ["O", 0.5138, 0.3523, 0.8995], ["Sn", 0.8233, 0.2679, 0.7509], ["O", 0.0626, 0.3079, 0.9682], ["Sn", 0.6777, 0.8334, 0.4617], ["Sn", 0.0332, 0.8449, 0.3646], ["O", 0.8076, 0.6689, 0.8254], ["O", 0.819, 0.7335, 0.5154], ["O", 0.6628, 0.2766, 0.6678], ["O", 0.1084, 0.4697, 0.4078], ["Sn", 0.9347, 0.5358, 0.7765], ["Sn", 0.1876, 0.2112, 0.8916], ["O", 0.7154, 0.0716, 0.1126], ["O", 0.0173, 0.7004, 0.7611], ["O", 0.523, 0.6918, 0.7497], ["O", 0.9718, 0.6795, 0.3142], ["O", 0.9434, 0.9934, 0.377], ["Sn", 0.9887, 0.0099, 0.7461], ["O", 0.188, 0.935, 0.3988], ["O", 0.5725, 0.1672, 0.4818], ["O", 0.2393, 0.4473, 0.0819], ["O", 0.3281, 0.4415, 0.3126], ["O", 0.3544, 0.5322, 0.6432], ["O", 0.5849, 0.8588, 0.1496], ["O", 0.1379, 0.9102, 0.7499], ["O", 0.1213, 0.2535, 0.1969], ["O", 0.2061, 0.6064, 0.2327], ["O", 0.9539, 0.5771, 0.5959], ["O", 0.9722, 0.8819, 0.9178], ["Sn", 0.3384, 0.8511, 0.0957], ["Sn", 0.4117, 0.7044, 0.6202], ["Sn", 0.7153, 0.2731, 0.4835], ["O", 0.4685, 0.0968, 0.7283], ["O", 0.1907, 0.879, 0.9973], ["O", 0.7146, 0.7146, 0.317], ["O", 0.0306, 0.0288, 0.5762], ["O", 0.0849, 0.6649, 0.0165], ["O", 0.6117, 0.9256, 0.5932], ["Al", 0.9439, 0.7422, 0.6224], ["Sn", 0.2119, 0.2343, 0.6111], ["Sn", 0.4735, 0.0283, 0.5688], ["Sn", 0.0316, 0.9414, 0.0745], ["O", 0.8336, 0.4261, 0.4711], ["O", 0.5792, 0.6391, 0.9845], ["O", 0.3478, 0.6787, 0.0613], ["O", 0.4454, 0.8733, 0.9581], ["O", 0.3403, 0.2201, 0.2502], ["O", 0.7692, 0.4895, 0.2574], ["O", 0.3467, 0.5045, 0.8872], ["O", 0.9642, 0.3658, 0.7087], ["O", 0.7289, 0.8607, 0.9547], ["O", 0.8759, 0.8704, 0.7076], ["Sn", 0.002, 0.4082, 0.5381], ["Al", 0.3489, 0.5561, 0.1701], ["Al", 0.072, 0.6621, 0.1799], ["Sn", 0.5577, 0.2181, 0.8077], ["O", 0.7687, 0.4532, 0.7837], ["O", 0.2943, 0.0095, 0.1736], ["O", 0.8308, 0.1828, 0.3664], ["O", 0.805, 0.6278, 0.0728], ["O", 0.1711, 0.4168, 0.614], ["O", 0.7191, 0.2396, 0.8896], ["O", 0.01, 0.4983, 0.1638], ["Al", 0.2621, 0.4677, 0.757], ["Al", 0.3906, 0.3845, 0.9856], ["O", 0.5967, 0.2726, 0.2067], ["O", 0.8489, 0.1945, 0.5824], ["Al", 0.8362, 0.8183, 0.8524], ["Sn", 0.8133, 0.036, 0.2562], ["Sn", 0.4561, 0.239, 0.3692], ["Sn", 0.5968, 0.963, 0.0083], ["O", 0.5778, 0.3814, 0.3991], ["O", 0.3726, 0.823, 0.2749], ["O", 0.2888, 0.7197, 0.7971], ["O", 0.0967, 0.8256, 0.1988]]}, "structure_after_r2scan": {"lattice_angstrom": [[11.227, -0.053, 0.156], [-0.053, 11.322, 0.071], [0.156, 0.071, 11.42]], "sites_fractional": [["Sn", 0.686, 0.2398, 0.0632], ["Al", 0.4331, 0.7095, 0.3567], ["Al", 0.2536, 0.1653, 0.1387], ["Al", 0.0033, 0.222, 0.0932], ["Sn", 0.1366, 0.7723, 0.8657], ["O", 0.4551, 0.453, 0.1121], ["O", 0.3442, 0.3052, 0.4986], ["O", 0.0647, 0.7959, 0.5303], ["Sn", 0.7089, 0.5468, 0.9221], ["O", 0.4858, 0.6058, 0.2577], ["O", 0.3164, 0.2425, 0.0087], ["O", 0.065, 0.2433, 0.4949], ["Sn", 0.7298, 0.7662, 0.1428], ["O", 0.2877, 0.3056, 0.7668], ["O", 0.8688, 0.8759, 0.1693], ["O", 0.5395, 0.1209, 0.9751], ["O", 0.9539, 0.0816, 0.1491], ["O", 0.1252, 0.505, 0.8201], ["O", 0.1302, 0.1031, 0.0276], ["Al", 0.948, 0.127, 0.4773], ["O", 0.6949, 0.427, 0.0618], ["Sn", 0.4325, 0.6755, 0.8954], ["Al", 0.8508, 0.4639, 0.1151], ["Sn", 0.1889, 0.9317, 0.5739], ["O", 0.9181, 0.4862, 0.9557], ["O", 0.428, 0.0418, 0.396], ["Sn", 0.1598, 0.4177, 0.2487], ["O", 0.8644, 0.2974, 0.1111], ["O", 0.1202, 0.1491, 0.7495], ["Al", 0.3239, 0.9697, 0.3157], ["O", 0.3569, 0.8696, 0.5849], ["Sn", 0.8272, 0.5948, 0.3884], ["Sn", 0.589, 0.4528, 0.2275], ["O", 0.6855, 0.9592, 0.3501], ["O", 0.5313, 0.7301, 0.4743], ["O", 0.3213, 0.6556, 0.4599], ["O", 0.2874, 0.0816, 0.5798], ["Sn", 0.2896, 0.4796, 0.4795], ["O", 0.8873, 0.1167, 0.8254], ["Sn", 0.0947, 0.4873, 0.9907], ["O", 0.5185, 0.3534, 0.9065], ["Sn", 0.82, 0.2654, 0.7515], ["O", 0.0651, 0.3086, 0.9684], ["Sn", 0.6798, 0.8322, 0.4647], ["Sn", 0.0356, 0.846, 0.3639], ["O", 0.8077, 0.6663, 0.8263], ["O", 0.8198, 0.7301, 0.516], ["O", 0.6585, 0.28, 0.6712], ["O", 0.1075, 0.471, 0.4078], ["Sn", 0.9385, 0.5326, 0.7795], ["Sn", 0.1908, 0.2109, 0.8909], ["O", 0.7118, 0.0725, 0.1161], ["O", 0.0201, 0.6993, 0.7614], ["O", 0.5257, 0.6959, 0.7445], ["O", 0.9727, 0.6802, 0.3139], ["O", 0.9393, 0.9909, 0.3792], ["Sn", 0.9891, 0.0093, 0.7443], ["O", 0.189, 0.9413, 0.3944], ["O", 0.5715, 0.1689, 0.4847], ["O", 0.2412, 0.4488, 0.0816], ["O", 0.3283, 0.4418, 0.3091], ["O", 0.3621, 0.5293, 0.6389], ["O", 0.5817, 0.8556, 0.1493], ["O", 0.1395, 0.911, 0.7449], ["O", 0.1183, 0.2551, 0.1955], ["O", 0.2058, 0.6074, 0.2323], ["O", 0.9554, 0.5753, 0.6019], ["O", 0.9721, 0.8827, 0.9158], ["Sn", 0.3347, 0.8499, 0.0943], ["Sn", 0.4108, 0.7041, 0.6202], ["Sn", 0.7132, 0.2761, 0.4879], ["O", 0.4679, 0.0948, 0.731], ["O", 0.191, 0.8806, 0.993], ["O", 0.7157, 0.7145, 0.318], ["O", 0.0313, 0.0307, 0.5746], ["O", 0.0865, 0.6661, 0.0164], ["O", 0.6142, 0.9276, 0.5938], ["Al", 0.9445, 0.7394, 0.6236], ["Sn", 0.2124, 0.2351, 0.6098], ["Sn", 0.4742, 0.0289, 0.57], ["Sn", 0.0293, 0.941, 0.0721], ["O", 0.8329, 0.4288, 0.4746], ["O", 0.5775, 0.638, 0.9812], ["O", 0.3473, 0.6788, 0.0593], ["O", 0.4472, 0.871, 0.9558], ["O", 0.3291, 0.2111, 0.2606], ["O", 0.7684, 0.4878, 0.2591], ["O", 0.3507, 0.5055, 0.8842], ["O", 0.9654, 0.3624, 0.7102], ["O", 0.7294, 0.8621, 0.9541], ["O", 0.8769, 0.8681, 0.7067], ["Sn", 0.0021, 0.4089, 0.5407], ["Al", 0.3505, 0.5591, 0.1709], ["Al", 0.0728, 0.6629, 0.1791], ["Sn", 0.551, 0.2174, 0.8128], ["O", 0.771, 0.4488, 0.7894], ["O", 0.2992, 0.0106, 0.1669], ["O", 0.8296, 0.1831, 0.3692], ["O", 0.8018, 0.6266, 0.0733], ["O", 0.1732, 0.4177, 0.6134], ["O", 0.7154, 0.2309, 0.8915], ["O", 0.0096, 0.4981, 0.1644], ["Al", 0.2684, 0.4668, 0.7555], ["Al", 0.3902, 0.3902, 0.9891], ["O", 0.5858, 0.2704, 0.2102], ["O", 0.8464, 0.1948, 0.5833], ["Al", 0.8365, 0.8156, 0.8518], ["Sn", 0.8117, 0.0384, 0.258], ["Sn", 0.4583, 0.234, 0.365], ["Sn", 0.5966, 0.9623, 0.0099], ["O", 0.5773, 0.3829, 0.3998], ["O", 0.3696, 0.8249, 0.2728], ["O", 0.2905, 0.7196, 0.7937], ["O", 0.0991, 0.8278, 0.1968]]}, "run_times": ["r²SCAN and HSE06 on the channel's crystal in our DFT code (8 atoms): 26 s on 16 vCPUs (Intel Xeon).", "melt, quench and vibrations of the glass with PET-MAD, 6 runs (114 atoms): 1,437 to 2,734 s each on 4 vCPUs (AMD EPYC, Intel Xeon).", "r²SCAN relaxation of the glass in our DFT code, 6 runs (114 atoms): 235 to 470 s each on 16 vCPUs (AMD EPYC, Intel Xeon).", "levels of the glass in our DFT code, once with HSE06 and twice with dielectric-dependent PBE0, 6 runs (114 atoms): 297 to 503 s each on 16 vCPUs (AMD EPYC, Intel Xeon).", "melt and quench of the insulator on the channel with PET-MAD, 10 runs (235 atoms): 622 to 3,189 s each on 16 vCPUs (AMD EPYC, Intel Xeon).", "r²SCAN relaxation of the stack in our DFT code, 10 runs (235 atoms): 167 to 335 s each on 16 vCPUs (AMD EPYC, Intel Xeon)."]}